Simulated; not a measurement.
{"formula": "Ta3N5", "space_group": "Cmcm", "property": "relaxed structure and ground state", "method": {"name": "PBEsol", "program": "dft", "in_general": "The crystal is relaxed with density functional theory in a plane-wave PAW code, using PBEsol, a GGA functional, with spin. DFT starts from a learned potential's guess (PET-MAD or PET-OMat) where that lies near the starting structure, and from the starting structure too where the guess goes far. A few collinear magnetic orders are tried wherever a moment survives, and the relaxation keeps the starting symmetry unless such an order lowers it. All this is at 0 K, for perfectly ordered crystals, without zero-point energy, spin–orbit coupling, a Hubbard U or long-range dispersion forces."}, "values": {"volume_Å3_per_atom": 12.67, "density_g_per_cm3": 10.04, "formation_energy_eV_per_atom": -1.148, "band_gap_eV": 1.15, "least_direct_gap_eV": 1.41, "magnetic_order": "none"}, "structure": {"cell": {"a": 3.878, "b": 10.215, "c": 10.237}, "sites": [["Ta", "4c", 0, 0.1988, 0.25], ["Ta", "8f", 0, 0.1337, 0.5593], ["N", "4c", 0, 0.7642, 0.25], ["N", "8f", 0, 0.047, 0.1199], ["N", "8f", 0, 0.3087, 0.0733]], "relaxed_in": "PBEsol", "starting_structure": "a measured one from the Crystallography Open Database", "before_relaxation": {"space_group": "Cmcm", "cell": {"a": 3.886, "b": 10.212, "c": 10.262}, "sites": [["Ta", "4c", 0, 0.1971, 0.25], ["Ta", "8f", 0, 0.1346, 0.5591], ["N", "4c", 0, 0.7632, 0.25], ["N", "8f", 0, 0.047, 0.1195], ["N", "8f", 0, 0.3086, 0.0738]]}}, "measured": ["Measured at 16 K: a = 3.886 Å, b = 10.212 Å and c = 10.262 Å (Acta Crystallographica C 47, 2291, 1991; COD 1005006). The relaxed volume is 0.4% smaller. In the measured cell, the relaxed fractional coordinates put every atom within 0.02 Å of its measured place."], "notes_on_the_results": {"notes": ["Relaxed Ta₃N₅: space group Cmcm, 16 atoms in the primitive cell, 12.67 Å³ per atom, 10.04 g/cm³", "Neighbours: Ta1 has 6 N (2 at 2.04, 2 at 2.05 and 2 at 2.13 Å) and 6 Ta at 3.24 Å. Ta2 has 6 N at 1.95 to 2.24 Å and 6 Ta (1 at 2.99, 3 at 3.24 and 2 at 3.30 Å). N1 has 4 Ta (2 at 2.05 and 2 at 2.21 Å). N2 has 3 Ta (1 at 1.95 and 2 at 2.04 Å). N3 has 4 Ta (2 at 2.03, 1 at 2.13 and 1 at 2.24 Å).", "Formation energy: −1.148 eV per atom, from bcc Ta (space group Im-3m) and N₂ molecules.", "Magnetism: no moments survive from a start with parallel spins.", "Band gap (PBEsol): 1.15 eV, indirect, from a point near k = (0.28, 0, 0) to the zone-boundary point k = (0, 1, 0). The least direct gap is 1.41 eV, at a point near k = (0, 0.5, 0). Here k is in the reciprocal axes of the conventional cell."]}, "run_times": {"this_calculation": ["PBEsol single point, 2 runs (16 atoms): 10 s (180 k-points) and 13 s (48 k-points, spin-polarised) on 4 vCPUs (AMD EPYC).", "PBEsol relaxation (16 atoms, 48 k-points, 6 steps): 10 s on 4 vCPUs (Intel Xeon).", "PBEsol single point with band energies, 3 runs (16 atoms, 48 k-points): from 6 s (bands at 24 k-points) to 12 s (bands at 82 k-points) on 4 vCPUs, summing to 25 s.", "Together these used 3.9 vCPU-minutes."]}}